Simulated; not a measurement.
{"formula": "Rb4Au2IBr", "space_group": "P2/m", "property": "refractive index and optical absorption", "method": {"name": "r²SCAN+rVV10 by independent particles, moved to HSE06's gap, without excitons, local fields, phonons or spin–orbit coupling", "program": "dft", "known_error": "In our tests on 54 crystals with direct gaps over 1.2 eV, it missed the refractive index measured below the gap by 3% on average, while Abbe numbers were about a quarter too high, and absorption near the edge was often only half the measured."}, "notes": ["If p, d or f levels of Au and I form a band edge, spin–orbit coupling mixes them, which can brighten a weak or forbidden transition, though not one that parity forbids, and can shrink the spread between polarisations.", "The onsets share the error of HSE06's gap. In our tests on 150 semiconductors to which it gave 1 to 4 eV, HSE06 missed the measured gap by 0.3 eV on average, and was up to about 1 eV too narrow in ionic ones.", "Coordinates of k are in the reciprocal axes of the conventional cell.", "The remaining notes are on the crystal's structure and ground state.", "In our tests on compounds of Rh, Ir, Pd, Pt or Au with oxygen or a halogen, the gap in r²SCAN+rVV10 was typically 30 to 50% narrower than HSE06's, which may itself be too wide."], "caution": "Some of these results are doubtful; see the notes after them.", "structure": {"cell": {"a": 8.528, "b": 4.919, "c": 8.57, "beta": 109.34}, "sites": [["Rb", "2m", 0.2622, 0, 0.7594], ["Rb", "2n", 0.2577, 0.5, 0.2471], ["Au", "1a", 0, 0, 0], ["Au", "1e", 0.5, 0.5, 0], ["I", "1f", 0, 0.5, 0.5], ["Br", "1g", 0.5, 0, 0.5]], "relaxed_in": "r²SCAN+rVV10", "starting_structure": "a calculated one from the Alexandria database"}, "values": {"refractive_index_at_long_wavelengths": 1.89, "electronic_permittivity": 3.56, "refractive_index_at_589_nm": 1.99, "refractive_index_at_589_nm_by_polarisation": {"perpendicular to the ab plane": 1.97, "along b": 2.0, "along a": 2.0}, "birefringence_at_long_wavelengths": 0.015, "birefringence_at_589_nm": 0.033, "abbe_number": 11, "onset_of_direct_absorption_at_1_per_μm_eV": 3.47, "onset_above_band_gap_eV": 0.08, "onset_of_direct_absorption_at_10_per_μm_eV": 3.66, "direct_absorption_at_589_nm_per_μm": 0, "efficiency_of_an_ideal_solar_cell_0.5_μm_thick_by_direct_absorption_percent": 1.4}, "ground_state": {"method": "r²SCAN+rVV10", "program": "dft", "energy_above_hull_meV_per_atom": 67, "magnetic_order": "none"}, "notes_on_the_results": {"notes": ["Every transition is moved up by 0.25 eV, which makes the least direct gap 3.39 eV, as in HSE06. That is also its band gap.", "The transition across r²SCAN+rVV10's least direct gap, at the zone-boundary point k = (0.5, 0.5, 0), is weak: its Kane energy 2|p|²/m is 0.71 eV, as a mean over polarisations. The first transition at that point whose mean Kane energy is 1 eV or more lies 0.09 eV higher.", "Some polarisation reaches 1 per μm at 3.42 eV, and at 3.69 eV all of them do, a spread of 0.26 eV. The first polarisation lies at 19° from a and the last perpendicular to the ab plane, 70° apart.", "Up to 10 eV, the mean ε₂, smoothed by 0.1 eV, has peaks of 4.5 at 4.1 eV, 5.8 at 5.0 eV and 2.4 at 9.5 eV.", "Spin–orbit coupling, which is left out, narrows the least direct gap by 0.05 eV, and may move the onsets by as much."]}, "run_times": {"this_property": ["HSE06 single point (8 atoms, 16 k-points): 17 s on 16 vCPUs (Intel Xeon).", "r²SCAN+rVV10 single point with independent-particle optics (8 atoms, 54 k-points, 106 bands, k·p interpolation between the k-points): 94 s on 4 vCPUs (Intel Xeon).", "r²SCAN+rVV10 single point with independent-particle optics (8 atoms, 54 k-points, 1 k-point for the optics, 22 empty bands): 55 s on 4 vCPUs (Intel Xeon).", "Together these used 14 vCPU-minutes."]}}